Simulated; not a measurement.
{"formula": "Rb3Ac2BiS6", "space_group": "C2/m", "property": "refractive index and optical absorption", "method": {"name": "r²SCAN+rVV10 by independent particles, moved to HSE06's gap, without excitons, local fields, phonons or spin–orbit coupling", "program": "dft", "known_error": "In our tests on 54 crystals with direct gaps over 1.2 eV, it missed the refractive index measured below the gap by 3% on average, while Abbe numbers were about a quarter too high, and absorption near the edge was often only half the measured."}, "notes": ["If p, d or f levels of Bi form a band edge, spin–orbit coupling mixes them, which can brighten a weak or forbidden transition, though not one that parity forbids, and can shrink the spread between polarisations.", "The onsets share the error of HSE06's gap. In our tests on 56 compounds of Tl, Pb or Bi, HSE06 without spin–orbit coupling missed the measured gap by 0.5 eV on average, and was usually too wide.", "Coordinates of k are in the reciprocal axes of the conventional cell.", "The remaining notes are on the crystal's structure and ground state.", "Without spin–orbit coupling, the gap in r²SCAN+rVV10 of a compound of Pb, Bi or Po can be far wider than the real one, as it is in PbTe and Bi₂Te₃.", "With spin–orbit coupling a gap in r²SCAN+rVV10 is usually too narrow, so it needn't be nearer the real one than the gap without."], "caution": "Some of these results are doubtful; see the notes after them.", "values": {"refractive_index_at_long_wavelengths": 2.25, "electronic_permittivity": 5.07, "refractive_index_at_589_nm": 2.38, "refractive_index_at_589_nm_by_polarisation": {"perpendicular to the ab plane": 2.27, "along a": 2.43, "along b": 2.43}, "birefringence_at_long_wavelengths": 0.122, "birefringence_at_589_nm": 0.155, "abbe_number": 13, "onset_of_direct_absorption_at_1_per_μm_eV": 3.93, "onset_above_band_gap_eV": 0.17, "onset_of_direct_absorption_at_10_per_μm_eV": 4.08, "direct_absorption_at_589_nm_per_μm": 0, "efficiency_of_an_ideal_solar_cell_0.5_μm_thick_by_direct_absorption_percent": 0.1}, "structure": {"cell": {"a": 7.508, "b": 13.004, "c": 8.04, "beta": 108.14}, "sites": [["Rb", "2a", 0, 0, 0], ["Rb", "4g", 0, 0.3337, 0], ["Bi", "2d", 0, 0.5, 0.5], ["Ac", "4h", 0, 0.1667, 0.5], ["S", "4i", 0.2467, 0, 0.7055], ["S", "8j", 0.2295, 0.3391, 0.7059]], "relaxed_in": "r²SCAN+rVV10", "starting_structure": "a calculated one from the Alexandria database"}, "ground_state": {"method": "r²SCAN+rVV10", "program": "dft", "energy_above_hull_meV_per_atom": 3, "magnetic_order": "none"}, "notes_on_the_results": {"notes": ["Every transition is moved up by 0.51 eV, which makes the least direct gap 3.92 eV, as in HSE06. The band gap in HSE06 is 3.76 eV, and without phonons nothing is absorbed between the two.", "The transition across r²SCAN+rVV10's least direct gap, at a point near k = (0.43, 0.4, −0.47), is weak: its Kane energy 2|p|²/m is 0.25 eV, as a mean over polarisations. The first transition at that point whose mean Kane energy is 1 eV or more lies 0.34 eV higher.", "Some polarisation reaches 1 per μm at 3.92 eV, and at 4.08 eV all of them do, a spread of 0.16 eV. The first polarisation lies along b and the last nearly perpendicular to the ab plane, 90° apart.", "Up to 11 eV, the mean ε₂, smoothed by 0.1 eV, has peaks of 11 at 5.0 eV, 6.2 at 7.8 eV and 4.7 at 8.8 eV.", "Spin–orbit coupling, which is left out, narrows the least direct gap by 0.77 eV, and may move the onsets by as much. A solar cell's efficiency could be far from this one."]}, "run_times": {"this_property": ["HSE06 single point with band energies (12 atoms, 18 k-points, bands at 7 k-points): 36 s on 16 vCPUs (Intel Xeon).", "r²SCAN+rVV10 single point with independent-particle optics, 2 runs (12 atoms, 45 k-points): 53 s (1 k-point for the optics, 52 empty bands) and 14 min (90 empty bands, k·p interpolation between the k-points) on 4 vCPUs (Intel Xeon).", "Together these used 67 vCPU-minutes."]}}